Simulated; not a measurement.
{"formula": "ScPtZn11", "space_group": "C2/m", "property": "orbital make-up of the electronic states", "method": {"name": "r²SCAN, with Löwdin's projections of the states", "program": "our DFT code", "known_error": "In our tests on 61 crystals, our DFT code and VASP agreed within 0.05 eV on a centre and 1 point on a share nine times in ten, but another choice of orbitals often changes a share by 10 to 60% of itself, and typically moves a centre by 0.1 eV, or by 0.3 for an early metal's d and 0.7 for a metal's p."}, "notes": ["Our DFT code projects the states on free atoms' orbitals, made orthogonal by Löwdin's method, and our own script averages over energy, so counts and shares are approximate.", "A shell's centre is the mean energy of the middle 80% of its filled states, over all its element's atoms, and its marks are the means around their 10% and 90% points. Its count includes its share of the bonds, so a formally empty shell has one too.", "In our tests against measurement (in arXiv:1505.05245 and arXiv:2007.11150), r²SCAN put the d states of Zn and Cd 1.6 to 3.2 eV too high.", "Energies are from the Fermi level, and states are counted down to −12 eV, or −17 for Sc 3d and Zn 3d. A shell may have gaps between its marks, so its centre is a mean and needn't be a level. Weight in a distant band can pull a mark far out, and the centre too.", "Densities of states are of both spins, and are converged to about 5%, except beside narrow peaks and in dips. Those at the Fermi level are averaged over about 0.1 eV, so beside a steep edge they take in its tail.", "The d shell of Sc is wide enough to take in part of the neighbours' states, so its weight in the filled states and at the Fermi level can be too high.", "These states are calculated without spin–orbit coupling, which would split Pt 5d."], "caution": "Some of these results are doubtful; see the notes after them.", "structure": {"cell": {"a": 5.073, "b": 12.389, "c": 6.63, "beta": 111.74}, "sites": [["Sc", "2a", 0, 0, 0], ["Pt", "2c", 0, 0, 0.5], ["Zn", "2d", 0, 0.5, 0.5], ["Zn", "4e", 0.25, 0.25, 0], ["Zn", "8j", 0.1011, 0.3928, 0.21], ["Zn", "8j", 0.1663, 0.1753, 0.351]], "relaxed_in": "r²SCAN", "starting_structure": "a calculated one from the Alexandria database"}, "values": {"filled_shells": {"Sc 3d": {"electrons_per_atom": 2.3, "centre_eV": -1.59, "lower_mark_eV": -5.8, "upper_mark_eV": -0.2}, "Pt 5d": {"electrons_per_atom": 9.3, "centre_eV": -3.9, "lower_mark_eV": -6.5, "upper_mark_eV": -2.1}, "Zn 3d": {"electrons_per_atom": 10.0, "centre_eV": -7.76, "lower_mark_eV": -8.5, "upper_mark_eV": -7.2}}, "states_at_the_fermi_level_per_eV_per_atom": 0.34, "mean_states_per_eV_per_atom_in_ranges_from_the_fermi_level": {"−1.5 to 0 eV": 0.35, "−0.3 to 0 eV": 0.32, "0 to 0.3 eV": 0.32, "0 to 1.5 eV": 0.27}, "shares_at_the_fermi_level_percent": {"Sc 3d": 29, "Pt 5d": 6, "Zn 3d": 2, "the rest": 62}, "states_at_the_fermi_level_per_eV_per_atom_of_its_element": {"Sc 3d": 1.28, "Pt 5d": 0.29, "Zn 3d": 0.009}}, "ground_state": {"method": "r²SCAN", "program": "our DFT code", "energy_above_hull_meV_per_atom": 25, "magnetic_order": "none"}, "notes_on_the_results": {"notes": ["Within 1.5 eV of the Fermi level the density of states, per eV and atom and averaged over about 0.1 eV, is highest (0.41) at −0.50 eV. Within 1.5 eV of the Fermi level it is lowest (0.22) at the upper end of that range.", "The rest of the states lies in shells that aren't named, such as most elements' outer s, or in no orbital, as between the atoms. At the Fermi level it is so large that the named shells are a poor description. Most metals' empty p shells aren't projected on, so their neighbours' counts and shares take in part of that weight."]}, "run_times": {"this_property": ["Our DFT code, r²SCAN single point with density of states (13 atoms, 384 k-points, 2,475-point k-mesh for the density of states): 48 s on 16 vCPUs (AMD EPYC)."]}}